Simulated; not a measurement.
{"formula": "Y3AlO6", "space_group": "Cmc2_1", "property": "surface energy and band edges", "of": {"face": "(1 3 1)", "terminations": ["O, with O at 0.21 Å and YO at 0.35 Å beneath it as cut", "O, with 2 O at 0.14 Å beneath it as cut"]}, "method": {"name": "r²SCAN on a slab", "program": "dft"}, "notes": ["The cut breaks 16.5 Y–O (2.18 to 2.54 Å) and 1.1 Al–O (1.78 Å) bonds per nm², for the two new faces together.", "The slab's two sides differ, so its energy and stress are their means, and any pair of numbers is in the order of the terminations.", "The slab is bare and stoichiometric. A learned potential (PET-OMat) chose its cut.", "The remaining notes are on the crystal's structure and ground state.", "The gap in r²SCAN is typically 20 to 30% too narrow, by our tests."], "caution": "Some of these results are doubtful; see the notes after them.", "values": {"mean_surface_energy_J_per_m2": null, "ionisation_energy_eV": null, "electron_affinity_eV": null}, "structure": {"cell": {"a": 8.818, "b": 11.051, "c": 5.355}, "sites": [["Y", "4a", 0, 0.1032, 0], ["Y", "8b", 0.1927, 0.3941, 0.0447], ["Al", "4a", 0, 0.3056, 0.5813], ["O", "4a", 0, 0.2864, 0.2539], ["O", "4a", 0, 0.4548, 0.7065], ["O", "8b", 0.153, 0.238, 0.7453], ["O", "8b", 0.1605, 0.0157, 0.2738]], "relaxed_in": "r²SCAN", "starting_structure": "a calculated one from the Materials Project", "slab": {"atoms": 120, "thickness_A": 17.2, "surface_cell": {"a": 8.87, "b": 10.32, "gamma": 96.4}}}, "ground_state": {"method": "r²SCAN", "program": "dft", "energy_above_hull_meV_per_atom": 15, "magnetic_order": "none"}, "notes_on_the_results": {"notes": ["Those differ slightly, which adds to the error of any difference between the runs, and can by itself fail a check.", "As cut, the slab has an electric field inside, from a polar cut or from charge that passes between its sides, and it wasn't relaxed. Another termination of this face needn't have one. Such a field tilts a slab's levels, and makes its energy depend on its thickness. So its figures are unreliable, and none is given as a value.", "The remaining notes are on the crystal's structure and ground state.", "Learned potentials relaxed some other structures of this formula and put them higher, and DFT didn't calculate them, so one may still be lower."], "on_the_method": {"known_error": "None applies, since it gives no value."}}, "run_times": {"this_property": ["The learned potential PET-OMat, first guess at the structure, which DFT may not use (20 atoms): 10 s on 4 vCPUs (Intel Xeon).", "The learned potential PET-OMat, screening and relaxations of candidate slabs, 4 runs (at most 128 atoms): from 72 s (1 face) to 8.8 min (13 faces) on 16 vCPUs, summing to 16 min.", "r²SCAN relaxation in a fixed cell (40 atoms, 9 k-points, cell with vacuum, 4 steps): 4 s on one H100 GPU.", "r²SCAN relaxation in a fixed cell (60 atoms, 9 k-points, cell with vacuum, 6 steps): 57 s on 4 vCPUs (AMD EPYC 9R45).", "r²SCAN single point, 4 runs: from 21 s (20 atoms, 48 k-points) to 39 s (20 atoms, 54 k-points) on 4 vCPUs, summing to 2.0 min.", "r²SCAN single point, 3 runs: from 20 s (60 atoms, 12 k-points, cell with vacuum) to 2.6 min (120 atoms, 6 k-points, cell with vacuum) on 16 vCPUs, summing to 4.8 min.", "r²SCAN single point (120 atoms, 40 k-points, cell with vacuum): 13 s on one H100 GPU.", "r²SCAN single point with band energies, 3 runs (60 atoms, 12 k-points, bands at 22 k-points, cell with vacuum): 29 to 54 s each on 16 vCPUs, summing to 1.9 min.", "HSE06 single point with band energies (20 atoms, 36 k-points, bands at 5 k-points): 18 s on 16 vCPUs (AMD EPYC).", "r²SCAN single point with band energies (20 atoms, 36 k-points, bands at 1 k-point): 15 s on 4 vCPUs (Intel Xeon Platinum 8259CL).", "HSE06 single point (40 atoms, 6 k-points, cell with vacuum): 2.9 min on 16 vCPUs (AMD EPYC).", "r²SCAN relaxation in a fixed cell, 4 runs (6 k-points, cell with vacuum): from 18 s (60 atoms, 5 steps) to 28 s (40 atoms, 6 steps) on 16 vCPUs, summing to 86 s.", "r²SCAN single point, 6 runs: from 17 s to 86 s (both of those: 40 atoms, 6 k-points, cell with vacuum) on 4 vCPUs, summing to 3.5 min.", "r²SCAN single point, 7 runs: from 16 s (60 atoms, 12 k-points, cell with vacuum) to 5.6 min (120 atoms, 42 k-points, cell with vacuum) on 16 vCPUs, summing to 17 min.", "HSE06 single point, 2 runs (40 atoms, 6 k-points, cell with vacuum): 41 to 53 s each on 16 vCPUs (AMD EPYC).", "Together these used 13 vCPU-hours and 17 s of an H100.", "These runs were for 6 cuts of its faces together."]}}